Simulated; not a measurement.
{"fragment": "Al(C2H5)2F", "formula": "AlC4H10F", "face": "RhAl(110)", "about": "Part of a network of reactions for the thermal atomic layer deposition of RhAl on itself. The slab was cut from the crystal at rev-vdW-DF2's lattice (a = 2.990 Å), and is 6.4 Å thick, with its lowest 50% of atoms held and Al and Rh outermost. In rev-vdW-DF2 it had the lowest surface energy of 8 endings of 5 low-index faces that aren't polar, each in its smallest cell, at chemical potentials midway between those of the film's equilibria with its two neighbouring solids. In rev-vdW-DF2's tests of this slab with Cl, CO and an adatom, a finer k-mesh than the energies' moved an energy of adsorption by up to 0.04 eV (2.3%), a wider cell (where the site was the same) by 0.009 eV (0.5%), and more held layers by 0.06 eV (3.7%), where the percentages are of those energies' mean size.", "method": "Plane-wave PAW DFT. rev-vdW-DF2 made the structures and vibrations, from starts that learned potentials proposed, and r²SCAN+rVV10, optB88-vdW and RPBE are single points on those structures. optB88-vdW is close kin to rev-vdW-DF2, so their agreement shows little, and RPBE has no dispersion, so it binds large fragments too weakly. A star marks what is adsorbed. Each fragment is alone in its cell on a clean face, where a film that grows is crowded and rough. Energies are electronic, with no zero-point energy unless they say so. The slab is Al32Rh32, with its lowest 32 atoms held, in a cell of 1.01 nm² by 25 Å, with a dipole correction. Its k-mesh is 2×2 shifted for structures and 3×3 for energies, which are extrapolated from a Gaussian smearing of 0.2 eV. Each energy had a search for lower electronic states. rev-vdW-DF2's also tested for a magnet, and the other methods have spin only where it found one. Free molecules and solids were relaxed in rev-vdW-DF2 too, in cells and meshes of their own, and each method has one cutoff for them and the slab. Atoms count as bonded within 1.22 times the sum of their covalent radii plus 0.1 Å, and hollows of different stacking aren't told apart. Wavenumbers are with the slab held still, so by the reduced mass the stretch of a bond to one of its atoms is too low, by up to about half where that atom is much the lighter.", "search": "The learned potential PET-MAD relaxed 112 starts, which were made by docking it at random sites. It then tried 96 changes to the lowest. Another learned potential relaxed 144 more starts. DFT relaxed 5 of the proposed structures.", "known_errors": ["Against 9 binding energies of H, O and small molecules on Ru, Rh and Ir, derived from measurements, the mean absolute error was 0.33 eV (29% of the mean size) in rev-vdW-DF2, 0.49 (43%) in r²SCAN+rVV10, 0.33 (29%) in optB88-vdW and 0.29 (25%) in RPBE. In rev-vdW-DF2, all of them were too strong. RPBE's error is mostly that of NH₃ and two alkanes, which it binds too weakly or not at all. In rev-vdW-DF2, 7 differences between them of over 0.2 eV (0.61 on average) were 25% off, and 100% had the right sign. So rev-vdW-DF2 missed our pass mark (0.2 eV and 25%, with differences under 50% off and 85% right in sign). Trends between faces are barely tested. No measured case had a halogen, a precursor or a large ligand, or was on Mo or a compound.", "In all 26 whole reactions that were checked against tabulated enthalpies (of metal halides, carbonyls and RuO₄), all four methods put the way from the gaseous precursor to the film too far uphill, by a mean 1.6 to 1.9 eV a molecule (47% to 57% of the mean size). Their spread doesn't show this error, and how it's shared among the steps is unknown.", "A random 75 early fragments were searched again, about three times as hard and from another seed. In rev-vdW-DF2 that found a state over 0.1 eV lower (3% of a mean formation energy) in 6 of them, by at most 0.8 eV. The larger ones among them had had about 50 to 65 starts on PET-MAD, where later ones have 112."], "first_starts_that_became_something_else_on_PET-MAD": {"Al(C2H5)F* + C2H5*": 1}, "adsorption_energy_eV": {"reaction": "Al(C2H5)2F(g) → Al(C2H5)2F*", "rev-vdW-DF2": -1.9, "r²SCAN+rVV10": -2.22, "optB88-vdW": -1.9, "RPBE": -0.65, "range": "1.57 eV, 94% of their mean size (0.32 eV without RPBE)", "signs": "agree"}, "formation_energy_eV": {"reaction": "Al(solid) + 4 CH4(g) + HF(g) → Al(C2H5)2F* + 3.5 H2(g)", "rev-vdW-DF2": -0.39, "r²SCAN+rVV10": -0.4, "optB88-vdW": -0.64, "RPBE": 1.29, "range": "1.93 eV, 284% of their mean size (0.25 eV without RPBE)", "signs": "differ, but only by RPBE's"}, "desorption": {"about": "Whole, by detailed balance with an ideal gas, assuming that every collision sticks with no barrier, on 15 sites a nm². It may react sooner. The adsorbate's atoms vibrate harmonically on a rigid slab, with imaginary modes and those under 50 cm⁻¹ raised to that, which understates the entropy of what is loosely bound.", "°C": [200, 300, 400], "rev-vdW-DF2_zero_point_change_on_adsorbing_eV": 0.02, "free_energy_of_adsorption_at_10_Pa_eV": {"rev-vdW-DF2": [-0.41, -0.11, 0.19], "r²SCAN+rVV10": [-0.73, -0.43, -0.13], "optB88-vdW": [-0.41, -0.1, 0.19]}, "log10_rate_constant_per_s": {"rev-vdW-DF2": [-0.5, 2.9, 5.2], "r²SCAN+rVV10": [-3.9, 0.1, 2.8], "optB88-vdW": [-0.4, 2.9, 5.3], "range": [3.5, 2.8, 2.5]}, "unbound_at_this_structure_or_too_weakly_bound_for_a_rate_in": ["RPBE"]}, "in_rev-vdW-DF2": {"bonded": "Al to 2 Al and 2 Rh; C to 1 Rh; F to 1 Al", "bonds_to_the_slab_Å": {"Al1–Rh(s)": [2.51, 2.59], "Al1–Al(s)": [2.75, 3.1], "C2–Rh(s)": [2.3], "F16–Al(s)": [1.91]}, "own_bonds_Å": {"Al1–C2": 2.26, "C2–C5": 1.53, "Al1–C9": 1.98, "C9–C12": 1.54, "Al1–F16": 1.84}, "bader_charge_e": 0.08, "bader_charges_e": {"Al1": 2.15, "C2": -0.41, "C5": 0.02, "C9": -0.65, "C12": 0.03, "F16": -0.95}, "work_function_eV": {"clean": 5.05, "with_it": 4.66}, "d_band_centre_of_the_bonded_atoms_when_clean_eV": -1.61, "largest_move_of_a_slab_atom_Å": 0.25, "wavenumbers_cm-1": "39 60 84 97 102 147 155 174 200 208 225 248 263 279 335 372 466 546 605 617 889 906 937 954 979 987 1158 1166 1183 1216 1362 1370 1390 1415 1419 1434 1446 1451 2835 2902 2912 2918 2926 2950 2959 2975 2980 2983", "poses_and_their_eV_above_it_on_the_structures_mesh": [["Al to 2 Al and 2 Rh; C to 1 Rh; F to 1 Al", 0.0], ["Al to 2 Al and 2 Rh; C to 1 Rh; F to 1 Al", 0.03], ["Al to 1 Al and 1 Rh; F to 1 Al", 0.18]], "structure_Å": "Al1 0.00 0.00 1.98; C2 -1.55 -1.62 2.30; H3 -1.79 -2.69 2.18; H4 -0.69 -1.70 3.01; C5 -2.72 -0.92 3.00; H6 -2.68 0.18 2.95; H7 -2.77 -1.21 4.07; H8 -3.68 -1.21 2.54; C9 -0.06 1.06 3.65; H10 -0.90 1.77 3.60; H11 -0.29 0.38 4.49; C12 1.25 1.81 3.92; H13 1.48 2.52 3.11; H14 1.20 2.38 4.86; H15 2.10 1.12 4.00; F16 1.45 -1.14 2.05; Al(s) -2.00 1.21 -0.05; Al(s) 1.57 -1.33 0.16; Rh(s) -1.17 -1.27 0.06; Rh(s) 0.59 1.16 -0.16"}, "run_times": ["a search for a fragment's poses with the learned potential PET-MAD (80 atoms): 629 s on 16 vCPUs (Intel Xeon).", "relaxations with a learned potential, and not DFT (80 atoms): 37 s on one shared H100.", "rev-vdW-DF2 relaxation of a slab, 6 runs (64 to 80 atoms): 21 to 222 s each on 16 vCPUs (AMD EPYC, Intel Xeon).", "rev-vdW-DF2 single point on a slab, with a search for lower electronic states, 3 runs (64 to 80 atoms): 12 to 172 s each on 16 vCPUs (AMD EPYC).", "r²SCAN+rVV10 single point on a slab, with a search for lower electronic states, 2 runs (64 to 80 atoms): 72 to 97 s each on 16 vCPUs (AMD EPYC).", "optB88-vdW single point on a slab, with a search for lower electronic states, 2 runs (64 to 80 atoms): 21 to 47 s each on 16 vCPUs (AMD EPYC).", "RPBE single point on a slab, with a search for lower electronic states, 2 runs (64 to 80 atoms): 18 to 110 s each on 16 vCPUs (AMD EPYC, Intel Xeon).", "rev-vdW-DF2 force constants of an adsorbate by finite differences in the DFT code, 3 runs (80 atoms): 278 to 1,067 s each on 16 vCPUs (AMD EPYC, Intel Xeon)."]}